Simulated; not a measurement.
{"formula": "Cu10Mn2Sb4S13", "space_group": "I-42m", "property": "band gap", "method": {"name": "HSE06, without phonons or spin–orbit coupling, but for the values that name the coupling", "program": "dft", "known_error": "In our tests on 44 magnetic insulators of 3d metals, HSE06 missed the measured gap, mostly an edge of absorption, by 0.7 eV on average, and was usually too wide."}, "notes": ["HSE06's band edges were sought on its k-mesh, at points where the ground state's bands lie at or near their edges, and where its own levels pointed to a narrower gap. So a place that symmetry doesn't fix is usually taken from those bands, and is only rough.", "That is with the moments along c, and is only an estimate, since a magnet's band edges may be other states in the two methods.", "Coordinates of k are in the reciprocal axes of the conventional cell.", "The remaining notes are on the crystal's structure and ground state.", "r²SCAN can choose the wrong magnetic order, or give one to a crystal that really has none."], "structure": {"cell": {"a": 10.282, "c": 10.609}, "sites": [["Cu", "4d", 0, 0.5, 0.25], ["Cu", "8f", 0.2226, 0, 0], ["Cu", "8g", 0.2558, 0, 0.5], ["Mn", "4e", 0, 0, 0.2252], ["Sb", "8i", 0.228, 0.228, 0.2394], ["S", "2a", 0, 0, 0], ["S", "8i", 0.1218, 0.1218, 0.6281], ["S", "16j", 0.1125, 0.3642, 0.8836]], "relaxed_in": "r²SCAN", "starting_structure": "a calculated one from the Materials Project"}, "values": {"band_gap_eV": 1.6, "gap_type": "indirect", "valence_top_at": "Γ", "conduction_bottom_at": "zone-boundary point k = (0, 0, 1)", "least_direct_gap_eV": 1.83, "least_direct_gap_at": "near k = (0, 0, 0.56)", "band_gap_with_spin_orbit_eV": 1.57}, "ground_state": {"method": "r²SCAN", "program": "dft", "energy_above_hull_meV_per_atom": 47, "band_gap_eV": 0.79, "band_gap_with_spin_orbit_eV": 0.76, "magnetic_order": "antiferromagnetic"}, "notes_on_the_results": {"notes": ["The gap with spin–orbit coupling is HSE06's, less the 0.03 eV that the coupling takes from the gap in r²SCAN on this structure."]}, "run_times": {"this_property": ["HSE06 single point with band energies (29 atoms, 16 k-points, bands at 4 k-points, spin-polarised): 94 s on 32 vCPUs (AMD EPYC)."]}}